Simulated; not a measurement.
{"formula": "Cs2CaThS4", "space_group": "P2/m", "property": "refractive index and optical absorption", "method": {"name": "r²SCAN+rVV10 by independent particles, moved to HSE06's gap, without excitons, local fields, phonons or spin–orbit coupling", "program": "dft", "known_error": "In our tests on 54 crystals with direct gaps over 1.2 eV, it missed the refractive index measured below the gap by 3% on average, while Abbe numbers were about a quarter too high, and absorption near the edge was often only half the measured."}, "notes": ["The onsets share the error of HSE06's gap. In our tests on 150 semiconductors to which it gave 1 to 4 eV, HSE06 missed the measured gap by 0.3 eV on average, and was up to about 1 eV too narrow in ionic ones.", "The remaining notes are on the crystal's structure and ground state.", "The gap in r²SCAN+rVV10 is typically 20 to 30% too narrow, by our tests."], "structure": {"cell": {"a": 7.199, "b": 4.229, "c": 8.391, "beta": 106.92}, "sites": [["Cs", "1a", 0, 0, 0], ["Cs", "1e", 0.5, 0.5, 0], ["Ca", "1f", 0, 0.5, 0.5], ["Th", "1g", 0.5, 0, 0.5], ["S", "2m", 0.2393, 0, 0.6848], ["S", "2n", 0.2784, 0.5, 0.313]], "relaxed_in": "r²SCAN+rVV10", "starting_structure": "a calculated one from the Alexandria database"}, "values": {"refractive_index_at_long_wavelengths": 2.12, "electronic_permittivity": 4.49, "refractive_index_at_589_nm": 2.21, "refractive_index_at_589_nm_by_polarisation": {"at 41° from c": 2.16, "along b": 2.23, "at 24° from a": 2.24}, "birefringence_at_long_wavelengths": 0.067, "birefringence_at_589_nm": 0.08, "abbe_number": 16, "onset_of_direct_absorption_at_1_per_μm_eV": 3.5, "onset_above_band_gap_eV": 0.53, "onset_of_direct_absorption_at_10_per_μm_eV": 3.97, "direct_absorption_at_589_nm_per_μm": 0, "efficiency_of_an_ideal_solar_cell_0.5_μm_thick_by_direct_absorption_percent": 1.6}, "ground_state": {"method": "r²SCAN+rVV10", "program": "dft", "energy_above_hull_meV_per_atom": 0, "magnetic_order": "none"}, "notes_on_the_results": {"notes": ["Every transition is moved up by 0.55 eV, which makes the least direct gap 3.11 eV, as in HSE06. The band gap in HSE06 is 2.97 eV, and without phonons nothing is absorbed between the two.", "The transition across r²SCAN+rVV10's least direct gap, at Γ, is weak: its Kane energy 2|p|²/m is 0.14 eV, as a mean over polarisations. That is summed over the 2 transitions within about 0.03 eV of the lowest. The first transition at that point whose mean Kane energy is 1 eV or more lies 0.69 eV higher.", "Direct absorption that is under 1 per μm, but can still matter in a thick piece, begins at the least direct gap of 3.11 eV.", "Some polarisation reaches 1 per μm at 3.21 eV, and at 3.84 eV all of them do, a spread of 0.63 eV. The first polarisation lies at 53° from c and the last at 35° from a, 89° apart.", "Up to 10 eV, the mean ε₂, smoothed by 0.1 eV, has peaks of 5.6 at 5.4 eV and 6.8 at 7.7 eV.", "Sunlight (AM1.5G) offers 2.0 mA/cm² above the band gap of 2.97 eV, of which a film 500 nm thick on a mirror, with no reflection at its front, absorbs 0.7 by direct transitions. With only the radiative loss of a perfect absorber with that gap, a film's efficiency would be 1.6%."]}, "run_times": {"this_property": ["HSE06 single point with band energies (8 atoms, 48 k-points, bands at 5 k-points): 12 s on 16 vCPUs (AMD EPYC).", "r²SCAN+rVV10 single point with independent-particle optics (8 atoms, 72 k-points, 36-point k-mesh for the optics, 93 bands, k·p interpolation between the k-points): 67 s on 4 vCPUs (Intel Xeon).", "r²SCAN+rVV10 single point with independent-particle optics (8 atoms, 72 k-points, 1 k-point for the optics, 36 empty bands): 22 s on 4 vCPUs (AMD EPYC).", "Together these used 9.1 vCPU-minutes."]}}